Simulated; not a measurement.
{"formula": "AgPdGaO4", "space_group": "Imma", "property": "large polarons", "method": {"name": "r²SCAN, by Fröhlich's model and Feynman's solution of it, from the band masses, the Born charges and the vibrations at Γ", "program": "dft", "known_error": "In our tests on six simple semiconductors and halides, the electrons' coupling lay within 20% of the value that follows from measurements in five (listed by Devreese, arXiv:cond-mat/0004497) and was half of it in CuCl (whose measured phonon we took from memory), and holes, edges of d or f bands and compounds of Pb, Bi or Po weren't tested."}, "notes": ["Masses are in electron masses, at the polar phonons' energy from each band edge, and α is the Fröhlich coupling. The model leaves out short-range forces, which can trap a carrier whatever its α.", "Here k is in the reciprocal vectors of the cell that is given.", "The remaining notes are on the crystal's structure and ground state.", "r²SCAN puts Cu's and Ag's filled d levels too high, so such a compound's gap is typically 0.8 to 1.5 eV too narrow, and can close."], "caution": "Some of these results are doubtful; see the notes after them.", "values": {"electron_frohlich_coupling": 0.446, "electron_polaron_binding_meV": 23, "electron_polaron_mass_m_e": 0.54, "hole_frohlich_coupling": 0.938, "hole_polaron_binding_meV": 48, "hole_polaron_mass_m_e": 2.7, "mean_longitudinal_polar_phonon_meV": 51}, "structure": {"cell": {"a": 6.026, "b": 6.33, "c": 8.724}, "sites": [["Ag", "4e", 0, 0.25, 0.6406], ["Pd", "4a", 0, 0, 0], ["Ga", "4c", 0.25, 0.25, 0.25], ["O", "8h", 0, 0.0462, 0.2313], ["O", "8i", 0.2132, 0.25, 0.0183]], "relaxed_in": "r²SCAN", "starting_structure": "a calculated one from the Alexandria database"}, "ground_state": {"method": "r²SCAN", "program": "dft", "energy_above_hull_meV_per_atom": 46, "magnetic_order": "none"}, "notes_on_the_results": {"notes": ["ε∞ is 9.47 and ε₀ is 14.8, and 1/ε∞ − 1/ε₀, as a mean over directions, is 0.0372. The longitudinal polar modes that screen most lie between 27 and 71 meV.", "Electrons, at the zone-boundary point k = (0, 0, 1): the conductivity mass is 0.50, and α uses ⟨√m⟩² = 0.51. Summed over the polar modes, α is 0.45, and with a mean phonon of 51 meV the length √(ħ/2mω) is 12.1 Å. The polaron is bound by 23.0 meV, and its mass is 0.54.", "Holes, at a point near k = (0, 0.26, 0): the conductivity mass is 2.3, and α uses ⟨√m⟩² = 2.3. Summed over the polar modes, α is 0.94, and with a mean phonon of 51 meV the length √(ħ/2mω) is 5.7 Å. That is only a few atomic spacings, so the model's values are rough. The polaron is bound by 48.4 meV, and its mass is 2.7. Another valley at a point near k = (0, 0, 0.43), 0.05 eV further from the gap, is left out.", "With so narrow a calculated gap, ε∞ and a light band's mass can be far off, and the polarons' values with them."]}, "run_times": {"this_property": ["r²SCAN DFPT Γ-point phonons, permittivity and Born charges with their ground state (14 atoms, 6×6×6 k-mesh, further k-points of its own for the field's response): 4.0 min on 16 vCPUs (Intel Xeon).", "r²SCAN single point with band energies, 5 runs (14 atoms, 5×5×5 k-mesh): from 12 s (bands at 1 k-point) to 32 s (bands at 56 k-points) on 4 vCPUs (Intel Xeon), summing to 83 s.", "r²SCAN single point with band energies (14 atoms, 5×5×5 k-mesh, bands at 99 k-points): 10 s on 16 vCPUs (Intel Xeon).", "Together these used 73 vCPU-minutes."]}}